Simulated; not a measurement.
{"formula": "La3Ag4Au4", "space_group": "Immm", "property": "plasma frequency and Fermi velocity", "method": {"name": "r²SCAN", "program": "The DFT code and BoltzTraP2 26.3.1", "known_error": "In our tests on 28 metals, its plasma frequencies missed the measured ones by 13% in the median and were mostly too high, most of all in the magnets Fe and FeSn, at 1.7 and 2.6 times the measured."}, "notes": ["BoltzTraP2 interpolated the bands from 2662 irreducible k-points. The sums over the Fermi surface are at 300 K, without spin–orbit coupling. The plasma frequency is Drude's, unscreened. All electrons are taken to have one mean free path λ, which isn't calculated. Correlations that make electrons heavier are left out."], "values": {"plasma_frequency_eV": 3.75, "rms_fermi_velocity_1e5_m_per_s": 4.81, "resistivity_times_mean_free_path_1e-16_ohm_m2": 18.5, "lowest_plasma_frequency_eV": 3.32, "highest_plasma_frequency_eV": 4.15, "resistivity_times_mean_free_path_along_best_axis_1e-16_ohm_m2": 15.3, "resistivity_times_mean_free_path_along_worst_axis_1e-16_ohm_m2": 23.1}, "structure": {"cell": {"a": 3.833, "b": 4.442, "c": 30.377}, "sites": [["La", "2a", 0, 0, 0], ["La", "4j", 0.5, 0, 0.3553], ["Ag", "4i", 0, 0, 0.255], ["Ag", "4j", 0.5, 0, 0.0968], ["Au", "4i", 0, 0, 0.454], ["Au", "4j", 0.5, 0, 0.1868]], "relaxed_in": "r²SCAN", "starting_structure": "a calculated one from the Alexandria database"}, "ground_state": {"method": "r²SCAN", "program": "dft", "energy_above_hull_meV_per_atom": 36, "magnetic_order": "none"}, "notes_on_the_results": {"notes": ["The plasma frequency is 4.15 eV along b, 3.73 along a and 3.32 along c, with a root mean square of 3.75. On their own k-mesh, these sums have 0.55 states per eV and atom at the Fermi level.", "The resistivity times λ is 15.3 × 10⁻¹⁶ Ω m² along b, 18.7 along a and 23.1 along c, with a harmonic mean of 18.5."]}, "run_times": {"this_property": ["r²SCAN single point with band energies, 13 runs (11 atoms, 192 k-points): from 19 s (bands at 67 k-points) to 2.2 min (bands at 529 k-points) on 16 vCPUs, summing to 14 min.", "BoltzTraP2, band interpolation and Boltzmann transport, 5 runs (11 atoms): from 6 s (9 bands, 67 irreducible k-points) to 57 s (10 bands, 2,662 irreducible k-points) on 4 vCPUs (AMD EPYC), summing to 89 s.", "Together these used 3.7 vCPU-hours."]}}